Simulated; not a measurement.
{"formula": "Ti2GeC", "space_group": "P6_3/mmc", "property": "sound speeds, the Debye temperature, and rough estimates of the thermal conductivity", "method": {"name": "Christoffel's equation for sound, starting from the crystal as relaxed in PBE", "program": "dft", "run_in": "PBE", "by_quantity": ["Debye temperature, longitudinal speed of sound, transverse speed of sound: PBE, from the elastic constants"], "in_general": "The elastic constants, from strained cells in the ground state's own method, give the speeds and the Debye temperature. Cahill's model gives the conductivity of a glass, and Slack's formula a rough one for the crystal, with no scattering calculated and the anharmonicity guessed from Poisson's ratio. In our test on 51 measured crystals, with r²SCAN's elastic constants, Slack's was typically off by a factor of 2.6, either way. The ground state's own program gives the stresses. Our own scripts fit the elastic constants to them, and apply the published formulas."}, "structure": {"cell": {"a": 3.088, "c": 13.022}, "sites": [["Ti", "4f", "1/3", "2/3", 0.5887], ["Ge", "2c", "1/3", "2/3", 0.25], ["C", "2a", 0, 0, 0]], "relaxed_in": "PBE", "starting_structure": "a calculated one from the Materials Project"}, "values": {"longitudinal_sound_speed_of_a_polycrystal_in_km/s": 7.3, "shear_sound_speed_of_a_polycrystal_in_km/s": 4.37, "Debye_mean_of_the_sound_speeds_in_km/s": 4.83, "highest_sound_speed_in_any_direction_in_km/s": 7.42, "lowest_sound_speed_in_any_direction_in_km/s": 4.15, "acoustic_impedance_of_a_polycrystal_in_MRayl": 40.7, "Debye_temperature_from_the_elastic_constants_in_K": 605, "least_lattice_thermal_conductivity_at_300_K_by_Cahill's_model_in_W/(m_K)": 1.26, "lattice_thermal_conductivity_at_300_K_by_Slack's_formula_in_W/(m_K)": null}, "notes_on_the_results": {"notes": ["Sound, from the elastic constants by the DFT code's PBE: in a polycrystal 7.30 km/s lengthwise and 4.37 in shear, from a bulk modulus of 155 GPa, a shear modulus of 107 GPa and a density of 5.57 g/cm³. Its acoustic impedance is 40.7 MRayl.", "The three waves' speeds in km/s are 7.17, 4.56 and 4.34 along a; 7.18, 4.56 and 4.56 along c. Over all directions they range from 4.15 to 7.42.", "Debye temperature: 605 K, from a mean speed of 4.83 km/s, which is over the single crystal's directions and weights the slowest waves most.", "Cahill's model gives 1.26 W/(m K) at 300 K for the conductivity that its lattice would have as a glass, which is roughly the least that it could have.", "In PBE it is a metal, whose electrons carry and scatter heat, so Slack's estimate is left out."]}, "run_times": {"this_calculation": ["PBE relaxation in a fixed cell for the elastic constants, 4 runs (8 atoms, 2,904 k-points): from 7 s (3 steps) to 59 s (4 steps) on 16 vCPUs (AMD EPYC), summing to 1.9 min."]}}